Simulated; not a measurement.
{"series": "the step H in the O vacancy → the vacancy + H on a nearby anion, in a cell of charge +1, at the O vacancy of amorphous Al₂O₃ in a stack of amorphous Al₂O₃ on amorphous InGaZnO₄, by its depth at interface 2, amorphous InGaZnO₄ over amorphous Al₂O₃", "what_changes": "its depth, and with it the local bonds and strain, which differ from site to site", "about": "These values are gathered from the members' own records, and the series may have further members that aren't given here. A pair of members is compared in the methods that have both. The methods disagree on it if two put it in opposite orders, each by more than any stated margin, and it's otherwise too close to tell if one is within that margin. Signs are counted likewise. A percentage is null where the mean size is within the margin. Agreement between methods doesn't show that they're right.", "quantities": [{"quantity": "the barrier from the start, in eV", "methods_and_checks": ["Plane-wave PAW DFT, with waves that fade out about a cutoff of 510 eV and end at 561, the one k-point (¼, ¼, ¼) and 0.01 eV of Gaussian smearing. A learned potential proposed each route, and r²SCAN and HSE06 each relaxed its ends and its elastic band, unless a member's note says otherwise. The other hybrids are single points on HSE06's path, and the other functionals on r²SCAN's. Each member has its own lowest route, so the partner atoms can differ, as well as what the series changes. A route has a start and an end. Each is this route's own local minimum, with the reactants or the products side by side, and their lowest form can lie well under it. Against 10 measured activation energies of H₂'s reaction with dangling bonds and of the H's loss, with zero-point terms, HSE06 was 0.35 eV off on average (16% of their size). That missed our marks, but beat predicting no change between like cases. The others' mean misses were: HISS 0.36 eV (17%), r²SCAN 0.39 eV (18%). At the Si and Ge of a channel, its barriers counted from H₂ in the gas were on average 0.33 eV too low (21%), and its energies to free an H atom 0.48 eV too high (18%). Some of the measured barriers count from H₂ dissolved in the oxide, which could move that first error by 0.1 eV (6%) either way. Those are all in Si, SiGe, SiC or SiO₂, and no other material's, passivant's or step's energy was checked."], "members": [{"member": "at a depth of 0.4 Å (O214, which was bonded to two Al and two In)", "note": "In r²SCAN another route's end, with the products placed otherwise, lies 0.77 eV under this one's, so the barrier from there is that much higher.", "HSE06": 1.53, "HISS": 1.62, "r²SCAN": 1.58}, {"member": "at a depth of 1.4 Å (O194, which was bonded to three Al)", "note": "In HSE06 an atom over 5 Å away moves by over 0.4 Å between the ends, so the energies may include a change in the stack itself. In HSE06 the path passes a well of at least 0.32 eV, so it is more than one step, and only one of its tops was climbed. In r²SCAN another route's end, with the products placed otherwise, lies 0.33 eV under this one's, so the barrier from there is that much higher. The two paths differ in whether Al162–O239, Al177–O207 and Al177–Al181 change, so some of the functionals' spread may come from that.", "HSE06": 2.3, "HISS": 2.52, "r²SCAN": 2.53}, {"member": "at a depth of 2.0 Å (O73, which was bonded to two Al)", "note": "In HSE06 and r²SCAN the program warned that an end may lie above its minimum, which would make the barrier from it too low. The two paths differ in whether O82–Al149 and O82–Al176 change, so some of the functionals' spread may come from that.", "HSE06": 2.69, "HISS": 2.93, "r²SCAN": 2.79}, {"member": "at a depth of 5.1 Å (O234, which was bonded to three Al)", "HSE06": 1.94, "HISS": 2.19, "r²SCAN": 2.02}], "agreement": {"margin": 0.05, "all methods": {"on_each_member's_sign": {"agree": 4, "disagree": 0}, "on_each_pair's_order": {"agree": 6, "disagree": 0}}, "HISS against HSE06": {"on_each_member's_sign": {"agree": 4, "disagree": 0}, "on_each_pair's_order": {"agree": 6, "disagree": 0}, "mean_difference": 0.2, "mean_absolute_difference_as_percent_of_the_mean_size": 9.5, "mean_absolute_difference_in_changes_between_members_as_percent_of_their_mean_size": 13.0}, "r²SCAN against HSE06": {"on_each_member's_sign": {"agree": 4, "disagree": 0}, "on_each_pair's_order": {"agree": 6, "disagree": 0}, "mean_difference": 0.115, "mean_absolute_difference_as_percent_of_the_mean_size": 5.4, "mean_absolute_difference_in_changes_between_members_as_percent_of_their_mean_size": 14.6}}}, {"quantity": "the reverse barrier, in eV", "methods_and_checks": ["Plane-wave PAW DFT, with waves that fade out about a cutoff of 510 eV and end at 561, the one k-point (¼, ¼, ¼) and 0.01 eV of Gaussian smearing. A learned potential proposed each route, and r²SCAN and HSE06 each relaxed its ends and its elastic band, unless a member's note says otherwise. The other hybrids are single points on HSE06's path, and the other functionals on r²SCAN's. Each member has its own lowest route, so the partner atoms can differ, as well as what the series changes. A route has a start and an end. Each is this route's own local minimum, with the reactants or the products side by side, and their lowest form can lie well under it. Against 10 measured activation energies of H₂'s reaction with dangling bonds and of the H's loss, with zero-point terms, HSE06 was 0.35 eV off on average (16% of their size). That missed our marks, but beat predicting no change between like cases. The others' mean misses were: HISS 0.36 eV (17%), r²SCAN 0.39 eV (18%). At the Si and Ge of a channel, its barriers counted from H₂ in the gas were on average 0.33 eV too low (21%), and its energies to free an H atom 0.48 eV too high (18%). Some of the measured barriers count from H₂ dissolved in the oxide, which could move that first error by 0.1 eV (6%) either way. Those are all in Si, SiGe, SiC or SiO₂, and no other material's, passivant's or step's energy was checked."], "members": [{"member": "at a depth of 0.4 Å (O214, which was bonded to two Al and two In)", "note": "In r²SCAN another route's end, with the products placed otherwise, lies 0.77 eV under this one's, so the barrier from there is that much higher.", "HSE06": 0.6, "HISS": 0.59, "r²SCAN": 0.52}, {"member": "at a depth of 1.4 Å (O194, which was bonded to three Al)", "note": "In HSE06 an atom over 5 Å away moves by over 0.4 Å between the ends, so the energies may include a change in the stack itself. In HSE06 the path passes a well of at least 0.32 eV, so it is more than one step, and only one of its tops was climbed. In r²SCAN another route's end, with the products placed otherwise, lies 0.33 eV under this one's, so the barrier from there is that much higher. The two paths differ in whether Al162–O239, Al177–O207 and Al177–Al181 change, so some of the functionals' spread may come from that.", "HSE06": 1.01, "HISS": 1.19, "r²SCAN": 1.14}, {"member": "at a depth of 2.0 Å (O73, which was bonded to two Al)", "note": "In HSE06 and r²SCAN the program warned that an end may lie above its minimum, which would make the barrier from it too low. The two paths differ in whether O82–Al149 and O82–Al176 change, so some of the functionals' spread may come from that.", "HSE06": 0.58, "HISS": 0.63, "r²SCAN": 0.49}, {"member": "at a depth of 5.1 Å (O234, which was bonded to three Al)", "HSE06": 0.44, "HISS": 0.53, "r²SCAN": 0.38}], "agreement": {"margin": 0.05, "all methods": {"on_each_member's_sign": {"agree": 4, "disagree": 0}, "on_each_pair's_order": {"agree": 5, "disagree": 0, "too_close_to_tell": 1}}, "HISS against HSE06": {"on_each_member's_sign": {"agree": 4, "disagree": 0}, "on_each_pair's_order": {"agree": 5, "disagree": 0, "too_close_to_tell": 1}, "mean_difference": 0.0775, "mean_absolute_difference_as_percent_of_the_mean_size": 12.5, "mean_absolute_difference_in_changes_between_members_as_percent_of_their_mean_size": 35.3}, "r²SCAN against HSE06": {"on_each_member's_sign": {"agree": 4, "disagree": 0}, "on_each_pair's_order": {"agree": 5, "disagree": 0, "too_close_to_tell": 1}, "mean_difference": -0.025, "mean_absolute_difference_as_percent_of_the_mean_size": 13.7, "mean_absolute_difference_in_changes_between_members_as_percent_of_their_mean_size": 39.3}}}, {"quantity": "the reaction energy, in eV", "methods_and_checks": ["Plane-wave PAW DFT, with waves that fade out about a cutoff of 510 eV and end at 561, the one k-point (¼, ¼, ¼) and 0.01 eV of Gaussian smearing. A learned potential proposed each route, and r²SCAN and HSE06 each relaxed its ends and its elastic band, unless a member's note says otherwise. The other hybrids are single points on HSE06's path, and the other functionals on r²SCAN's. Each member has its own lowest route, so the partner atoms can differ, as well as what the series changes. A route has a start and an end. Each is this route's own local minimum, with the reactants or the products side by side, and their lowest form can lie well under it. Against 10 measured activation energies of H₂'s reaction with dangling bonds and of the H's loss, with zero-point terms, HSE06 was 0.35 eV off on average (16% of their size). That missed our marks, but beat predicting no change between like cases. The others' mean misses were: HISS 0.36 eV (17%), r²SCAN 0.39 eV (18%). At the Si and Ge of a channel, its barriers counted from H₂ in the gas were on average 0.33 eV too low (21%), and its energies to free an H atom 0.48 eV too high (18%). Some of the measured barriers count from H₂ dissolved in the oxide, which could move that first error by 0.1 eV (6%) either way. Those are all in Si, SiGe, SiC or SiO₂, and no other material's, passivant's or step's energy was checked."], "members": [{"member": "at a depth of 0.4 Å (O214, which was bonded to two Al and two In)", "note": "In r²SCAN another route's end, with the products placed otherwise, lies 0.77 eV under this one's, so the barrier from there is that much higher.", "HSE06": 0.93, "HISS": 1.03, "r²SCAN": 1.06}, {"member": "at a depth of 1.4 Å (O194, which was bonded to three Al)", "note": "In HSE06 an atom over 5 Å away moves by over 0.4 Å between the ends, so the energies may include a change in the stack itself. In HSE06 the path passes a well of at least 0.32 eV, so it is more than one step, and only one of its tops was climbed. In r²SCAN another route's end, with the products placed otherwise, lies 0.33 eV under this one's, so the barrier from there is that much higher. The two paths differ in whether Al162–O239, Al177–O207 and Al177–Al181 change, so some of the functionals' spread may come from that.", "HSE06": 1.3, "HISS": 1.32, "r²SCAN": 1.38}, {"member": "at a depth of 2.0 Å (O73, which was bonded to two Al)", "note": "In HSE06 and r²SCAN the program warned that an end may lie above its minimum, which would make the barrier from it too low. The two paths differ in whether O82–Al149 and O82–Al176 change, so some of the functionals' spread may come from that.", "HSE06": 2.11, "HISS": 2.3, "r²SCAN": 2.3}, {"member": "at a depth of 5.1 Å (O234, which was bonded to three Al)", "HSE06": 1.5, "HISS": 1.66, "r²SCAN": 1.63}], "agreement": {"margin": 0.05, "all methods": {"on_each_member's_sign": {"agree": 4, "disagree": 0}, "on_each_pair's_order": {"agree": 6, "disagree": 0}}, "HISS against HSE06": {"on_each_member's_sign": {"agree": 4, "disagree": 0}, "on_each_pair's_order": {"agree": 6, "disagree": 0}, "mean_difference": 0.117, "mean_absolute_difference_as_percent_of_the_mean_size": 8.0, "mean_absolute_difference_in_changes_between_members_as_percent_of_their_mean_size": 15.2}, "r²SCAN against HSE06": {"on_each_member's_sign": {"agree": 4, "disagree": 0}, "on_each_pair's_order": {"agree": 6, "disagree": 0}, "mean_difference": 0.132, "mean_absolute_difference_as_percent_of_the_mean_size": 9.1, "mean_absolute_difference_in_changes_between_members_as_percent_of_their_mean_size": 8.8}}}]}